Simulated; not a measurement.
{"formula": "Mg2Co3Ga", "space_group": "P6_3/mmc", "property": "plasma frequency and Fermi velocity", "method": {"name": "r²SCAN", "program": "The DFT code and BoltzTraP2 26.3.1", "known_error": "In our tests on 28 metals, its plasma frequencies missed the measured ones by 13% in the median and were mostly too high, most of all in the magnets Fe and FeSn, at 1.7 and 2.6 times the measured."}, "notes": ["BoltzTraP2 interpolated the bands from 1596 irreducible k-points. The sums over the Fermi surface are at 300 K, without spin–orbit coupling. The plasma frequency is Drude's, unscreened. All electrons are taken to have one mean free path λ, which isn't calculated. Correlations that make electrons heavier are left out.", "These are the figures of the magnetic order that is given, and can change much with that order.", "The remaining notes are on the crystal's structure and ground state.", "r²SCAN puts the magnetic metals Cr, Fe and Co too low in energy beside many of their compounds, so one that has been made can seem unstable, most of all where that element is among its competing phases.", "r²SCAN can give a metal moments that are too large, or that the real one lacks, and can choose the wrong order."], "caution": "The crystal's structure or ground state is in some doubt; see the notes after the results.", "structure": {"cell": {"a": 4.895, "c": 8.021}, "sites": [["Mg", "4f", "1/3", "2/3", 0.0679], ["Co", "6h", 0.8296, 0.6592, 0.25], ["Ga", "2a", 0, 0, 0]], "relaxed_in": "r²SCAN", "starting_structure": "a calculated one from the Open Quantum Materials Database"}, "values": {"plasma_frequency_eV": 3.02, "rms_fermi_velocity_1e5_m_per_s": 3.91, "resistivity_times_mean_free_path_1e-16_ohm_m2": 26.1, "lowest_plasma_frequency_eV": 2.86, "highest_plasma_frequency_eV": 3.09, "resistivity_times_mean_free_path_along_best_axis_1e-16_ohm_m2": 24.1, "resistivity_times_mean_free_path_along_worst_axis_1e-16_ohm_m2": 31.0, "spin_polarisation_of_current_percent": 48}, "ground_state": {"method": "r²SCAN", "program": "dft", "energy_above_hull_meV_per_atom": 9, "magnetic_order": "ferromagnetic"}, "notes_on_the_results": {"notes": ["The plasma frequency is 3.09 eV in the ab plane and 2.86 along c, with a root mean square of 3.02.", "The resistivity times λ is 24.1 × 10⁻¹⁶ Ω m² in the ab plane and 31.0 along c, with a harmonic mean of 26.1.", "The mean plasma frequency is 2.60 eV for the majority spin and 1.54 eV for the minority spin, which add in squares. In these sums the two spins have 0.12 and 0.20 states per eV and atom, with root-mean-square velocities of 5.53 and 2.51 × 10⁵ m/s. With one relaxation time, the current's spin polarisation is 48%, in favour of the majority spin.", "The remaining notes are on the crystal's structure and ground state.", "The crystal lies 9 meV per atom above another structure of this formula, one from our own calculations in space group R-3m."]}, "run_times": {"this_property": ["r²SCAN single point with band energies, 13 runs (12 atoms, 600 k-points, spin-polarised): from 13 s (bands at 56 k-points) to 42 s (bands at 320 k-points) on 16 vCPUs (AMD EPYC), summing to 6.4 min.", "BoltzTraP2, band interpolation and Boltzmann transport, 5 runs (12 atoms, 19 bands): from 14 s (56 irreducible k-points) to 40 s (1,596 irreducible k-points) on 4 vCPUs (AMD EPYC), summing to 1.9 min.", "Together these used 1.8 vCPU-hours."]}}